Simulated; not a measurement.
{"formula": "MgS", "space_group": "Fm-3m", "property": "the elastic constants, and the bulk, shear and Young's moduli, in a hybrid", "method": {"name": "small strains in a hybrid, starting from the crystal as relaxed in PBE0", "program": "dft", "run_in": "PBE0", "as_run": ["The DFT code strained the relaxed crystal in PBE0. Its stresses are corrected for a coarse k-mesh by runs of r²SCAN."], "in_general": "The crystal is strained slightly along each independent direction, in the hybrid that relaxed it and its own magnetic order. Each cell's atoms are relaxed on a coarse k-mesh, and r²SCAN's change of stress on a fine one corrects for that, except in a magnetic or correlated insulator, or where a strain nearly closes r²SCAN's gap. The moduli are Hill's means at 0 K. The DFT code relaxes the crystal and each strained cell's atoms, and gives the stresses. Our own scripts combine them and fit the constants."}, "notes": ["The DFT code strained the relaxed crystal in PBE0. Its stresses are corrected for a coarse k-mesh by runs of r²SCAN."], "values": {"bulk_modulus_in_GPa": 80, "shear_modulus_in_GPa": 56, "Young's_modulus_in_GPa": 136}, "structure": {"cell": {"a": 5.197}, "sites": [["Mg", "4a", 0, 0, 0], ["S", "4b", 0.5, 0.5, 0.5]], "relaxed_in": "PBE0", "starting_structure": "a measured one from the Crystallography Open Database"}, "notes_on_the_results": {"notes": ["Elastic constants in GPa (atoms relaxed under strains of about 1%): C₁₁ = 150, C₁₂ = 44.6, C₄₄ = 58.3.", "A polycrystal, by Hill's mean: bulk modulus 79.8 GPa, shear modulus 56.0 GPa, Young's modulus 136 GPa, Poisson's ratio 0.22.", "Held at the hybrid's lattice and not its own, and with its atoms relaxed, r²SCAN gives a bulk modulus of 81.0 GPa and a shear modulus of 58.1 GPa."]}, "run_times": {"this_calculation": ["r²SCAN relaxation in a fixed cell for the elastic constants, 3 runs (2 atoms, 8×8×8 k-mesh, 1 step): 1 to 2 s each on 4 vCPUs (AMD EPYC), summing to 5 s.", "PBE0 relaxation in a fixed cell for the elastic constants, 2 runs (2 atoms, 5×5×5 k-mesh, 1 step): 2 s each on 16 vCPUs (AMD EPYC).", "r²SCAN single point for the elastic constants, 4 runs (2 atoms): from 1 s (5×5×5 k-mesh) to 1 s (8×8×8 k-mesh) on 4 vCPUs (AMD EPYC), summing to 4 s.", "Together these used 1.7 vCPU-minutes."]}}